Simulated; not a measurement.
{"material": "amorphous Ge₃₈As₂₈Se₃₄", "nominal_atomic_percent": {"As": 28.0, "Ge": 38.0, "Se": 34.0}, "how_its_cells_were_made": "A learned potential (a NEP) cooled 6 melts of about 100 atoms (starting temperature 1200 K) at 0.7 K/ps, under 0.3 GPa, and another, PET-MAD, annealed them. VASP, in r²SCAN+rVV10 without spin, then relaxed each glass's atoms and volume at 0 K. The melts were cooled under a load, which was chosen to bring six trial glasses near their measured densities. So fast a quench leaves more disorder than a real glass has, and the composition may really crystallise or unmix.", "cell": "Number 1 of 6. One cell's values scatter about the glass's.", "atoms_in_the_cell": {"As": 28, "Ge": 38, "Se": 34}, "structure": {"method": "A learned potential's quench, last relaxed in r²SCAN+rVV10 by our DFT code.", "cubic_cell_side_angstrom": 13.669, "positions_angstrom": {"As": [[1.52, 4.37, 0.9], [7.8, 12.22, 2.07], [3.02, 1.76, 1.47], [0.27, 7.2, 3.87], [3.93, 4.9, 7.83], [8.7, 12.53, 8.1], [12.78, 1.45, 2.41], [5.62, 4.57, 9.61], [6.79, 13.06, 11.62], [7.01, 0.79, 2.75], [4.32, 5.86, 0.67], [4.27, 4.13, 11.62], [5.2, 1.3, 9.2], [9.88, 1.43, 5.21], [12.02, 2.74, 5.2], [4.91, 0.07, 1.38], [3.74, 1.73, 11.23], [8.6, 2.34, 1.64], [10.13, 12.45, 2.75], [1.02, 6.29, 13.16], [4.26, 6.14, 3.13], [5.9, 5.55, 6.5], [3.51, 7.88, 10.96], [5.01, 2.08, 5.12], [1.43, 9.81, 6.87], [0.99, 0.09, 1.33], [11.94, 3.7, 7.45], [12.47, 12.01, 9.81]], "Ge": [[9.95, 11.57, 10.13], [12.52, 7.44, 1.57], [5.17, 11.02, 10.94], [5.45, 8.0, 6.49], [10.6, 0.77, 1.34], [3.84, 9.95, 6.3], [5.55, 1.08, 12.89], [5.67, 6.91, 10.32], [7.27, 2.86, 13.24], [5.74, 4.4, 4.31], [1.66, 1.51, 7.93], [8.32, 4.48, 3.7], [7.8, 1.02, 9.88], [7.1, 11.32, 5.0], [6.63, 5.33, 0.08], [3.4, 11.31, 0.53], [12.15, 8.36, 8.96], [12.53, 12.5, 12.22], [1.28, 9.36, 4.44], [9.85, 5.1, 0.47], [12.92, 3.58, 1.25], [1.08, 4.99, 9.03], [3.91, 2.49, 7.33], [2.36, 5.65, 11.12], [8.39, 12.37, 13.3], [13.64, 1.01, 6.1], [4.37, 12.61, 8.97], [11.54, 10.49, 4.49], [9.71, 4.68, 7.04], [8.92, 7.92, 7.75], [5.29, 8.51, 2.76], [12.56, 5.58, 12.21], [13.24, 6.61, 6.24], [10.48, 0.26, 7.24], [10.73, 10.61, 1.16], [1.86, 5.51, 3.12], [4.06, 8.15, 13.37], [2.86, 1.99, 3.97]], "Se": [[0.04, 10.96, 3.31], [10.83, 7.06, 12.94], [9.11, 10.11, 13.16], [9.01, 5.74, 9.0], [5.03, 12.04, 6.57], [0.96, 2.66, 9.89], [12.41, 12.67, 6.52], [13.6, 9.93, 10.11], [12.01, 8.81, 6.35], [3.6, 10.08, 3.88], [9.45, 6.18, 5.22], [6.5, 8.58, 8.67], [8.01, 6.32, 1.86], [11.18, 1.85, 8.87], [8.39, 3.05, 11.18], [12.01, 3.33, 12.73], [9.93, 9.1, 9.86], [0.58, 0.44, 12.63], [7.32, 6.96, 12.06], [1.66, 7.48, 7.38], [8.95, 10.76, 6.45], [12.87, 10.77, 0.14], [2.22, 9.05, 0.86], [10.4, 0.08, 12.65], [1.62, 0.06, 4.61], [10.65, 8.75, 2.69], [12.52, 5.77, 9.89], [8.29, 2.79, 6.45], [1.99, 12.92, 8.62], [3.08, 11.85, 11.8], [5.56, 10.02, 0.15], [1.55, 3.84, 4.79], [11.53, 5.18, 2.45], [6.96, 8.74, 4.72]]}}, "density": {"method": "The volume that VASP's r²SCAN+rVV10 gave after the learned potential's quench.", "known_error": "It was about 4% under the measured density in 32 chalcogenide glasses and films.", "g_per_cm3": 4.9}, "thermal_conductivity": {"method": "Calculated by the harmonic theory of Allen and Feldman, in r²SCAN+rVV10 without spin, by our plane-wave PAW DFT code. That relaxed the cell's atoms again at its volume, to 0.003 eV/Å, and found its force constants by perturbation theory, at 300 eV and Γ. They were interpolated to 4×4×4 wavevectors, with the long-ranged forces of the Born charges. A mode's diffusivity sums its couplings to the others by the heat flux, and we gave that sum's delta function a Gaussian's standard deviation of 0.46 meV, which is four spacings of the lower half of the modes. The modes have Bose–Einstein statistics, and the structure is frozen at every temperature. Anharmonicity, the long free paths of sound waves, any electrons' heat and a film's interfaces are left out.", "known_error": "It usually reads low, and it failed its check on changes. For about 35 chalcogenide glasses and films at room temperature, it gave a median of about 0.75 of the measured value, and 0.6 to 1.15 for eight in ten. Most bulk selenides read about 0.7, as did Ge₂Sb₂Te₅, the best-measured film, while one laboratory's films and two Te-rich glasses mostly read high. It followed the changes among bulk Ge–Ga–Se glasses, but among like tellurides it did worse than assuming none. Other temperatures are unchecked, and many such glasses soften or crystallise below 600 K.", "at_300_k_w_per_m_k": 0.203, "along_x_y_and_z_at_300_k_w_per_m_k": [0.203, 0.193, 0.212], "by_temperature_w_per_m_k": {"100 K": 0.179, "150 K": 0.193, "200 K": 0.198, "250 K": 0.201, "300 K": 0.203, "400 K": 0.204, "500 K": 0.205, "600 K": 0.205}}, "dielectric_response": {"method": "Perturbation theory in r²SCAN+rVV10 by our DFT code, on one shifted k-point, with the ions' part from the harmonic modes at Γ. One soft mode can dominate that part in a cell.", "known_error": "These weren't checked against measurements, and defect levels in a quenched cell's gap can inflate them. In 99 chalcogenide cells the electronic constant was a median 6% above that of a method in VASP, and the static one 9%. In this cell, the program warned that the k-points may be too few for this response.", "electronic_dielectric_constant": 14.5, "static_dielectric_constant": 22.1, "mean_born_charges_e": {"As": -0.22, "Ge": 1.96, "Se": -2.01}}, "run_times": ["r²SCAN+rVV10 relaxation, perturbation theory with a field and Allen–Feldman sums in our DFT code (100 atoms): 933 s on 16 vCPUs (AMD EPYC)."]}